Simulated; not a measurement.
{"material": "amorphous Hf₇₂Si₁₉Zr₉ oxynitride with 50% N", "nominal_atomic_percent": {"Hf": 27.69, "N": 30.77, "O": 30.77, "Si": 7.31, "Zr": 3.46}, "how_its_cells_were_made": "The learned potential PET-MAD-S 1.6 cooled 6 melts of about 101 atoms (starting temperature 4300 to 4500 K) at 94 to 290 K/ps, with its pressure corrected to DFT's, to 45% of their starting temperature, and then to 300 K in a few ps. VASP, in r²SCAN+rVV10 without spin, then relaxed each glass's atoms and volume at 0 K. Springs kept the hot anions from pairing. So fast a quench leaves more disorder than a real glass has, and the composition may really crystallise or unmix.", "cell": "Number 2 of 6. One cell's values scatter about the glass's.", "atoms_in_the_cell": {"Hf": 29, "N": 32, "O": 32, "Si": 8, "Zr": 3}, "structure": {"method": "A learned potential's quench, last relaxed in r²SCAN+rVV10 by our DFT code.", "cubic_cell_side_angstrom": 10.921, "positions_angstrom": {"Hf": [[9.52, 6.21, 0.54], [4.64, 4.95, 6.49], [3.95, 8.35, 8.71], [7.52, 4.05, 5.02], [2.01, 6.86, 2.24], [5.77, 7.55, 1.06], [5.27, 5.67, 3.41], [5.41, 10.63, 0.84], [6.72, 7.35, 6.72], [8.52, 1.48, 3.22], [10.46, 6.19, 5.32], [6.28, 5.6, 9.85], [3.21, 3.61, 9.22], [2.74, 0.33, 9.78], [8.68, 4.11, 8.22], [9.27, 9.37, 5.2], [10.77, 3.76, 2.88], [5.91, 9.35, 3.83], [8.2, 8.57, 9.78], [6.19, 3.57, 1.18], [3.15, 2.58, 1.27], [0.59, 6.31, 8.67], [0.19, 3.65, 10.16], [10.1, 1.08, 8.39], [0.64, 8.74, 10.65], [0.87, 9.44, 7.39], [5.95, 2.44, 8.86], [7.57, 10.49, 7.53], [8.19, 1.44, 10.65]], "N": [[6.21, 3.37, 6.73], [1.35, 3.08, 4.5], [9.19, 3.28, 3.92], [8.12, 1.9, 8.41], [6.2, 5.74, 5.37], [5.86, 5.48, 1.11], [9.14, 0.23, 1.43], [7.2, 3.7, 10.05], [2.2, 10.64, 3.26], [0.93, 10.62, 0.6], [3.0, 3.4, 7.06], [10.59, 3.07, 8.12], [7.13, 9.34, 0.64], [3.64, 5.0, 4.65], [6.18, 0.24, 2.8], [6.48, 7.42, 3.15], [9.68, 10.38, 7.0], [4.48, 3.24, 10.9], [10.24, 1.75, 10.49], [7.22, 9.38, 5.67], [3.88, 1.59, 8.71], [9.86, 5.27, 9.51], [0.3, 1.8, 2.33], [3.42, 0.51, 0.94], [6.96, 1.93, 4.61], [1.72, 4.93, 9.51], [4.52, 1.4, 5.12], [7.68, 6.84, 10.78], [1.86, 8.05, 8.86], [0.81, 5.58, 3.78], [8.65, 8.98, 3.13], [6.81, 8.77, 8.32]], "O": [[4.25, 9.82, 10.06], [4.89, 4.57, 8.61], [9.87, 0.26, 4.33], [9.67, 8.57, 0.66], [9.12, 4.79, 6.24], [6.2, 1.03, 10.38], [3.0, 10.15, 7.78], [1.92, 8.01, 3.84], [4.79, 9.11, 2.0], [3.92, 6.69, 2.19], [0.62, 6.85, 0.6], [1.18, 1.33, 6.52], [0.75, 5.59, 6.78], [5.94, 0.79, 7.23], [4.15, 9.22, 4.75], [1.95, 2.38, 10.48], [9.02, 6.24, 2.56], [8.65, 10.58, 9.49], [4.84, 7.18, 10.1], [10.2, 8.07, 9.15], [2.26, 8.69, 1.2], [8.62, 7.16, 4.97], [10.31, 4.36, 1.02], [7.83, 2.41, 1.53], [0.79, 10.73, 8.96], [4.74, 7.05, 7.23], [1.68, 10.01, 5.58], [2.34, 4.25, 2.27], [6.61, 4.2, 3.23], [7.39, 5.93, 8.05], [4.78, 2.53, 2.59], [10.76, 8.06, 6.07]], "Si": [[8.6, 9.55, 1.54], [10.69, 0.87, 0.98], [8.16, 7.36, 3.36], [5.96, 1.87, 5.99], [5.47, 1.51, 3.68], [2.58, 9.39, 4.35], [2.22, 4.47, 3.95], [2.28, 10.33, 1.61]], "Zr": [[0.86, 0.99, 4.27], [1.08, 3.45, 6.62], [3.25, 1.13, 6.78]]}}, "density": {"method": "The volume that VASP's r²SCAN+rVV10 gave after the learned potential's quench.", "known_error": "It was 4% from the measured density (root mean square) in 45 oxide glasses and dense films.", "g_per_cm3": 8.46}, "thermal_conductivity": {"method": "Calculated by the harmonic theory of Allen and Feldman, in r²SCAN+rVV10 without spin, by our plane-wave PAW DFT code. That relaxed the cell's atoms again at its volume, to 0.003 eV/Å, and found its force constants by perturbation theory, at 500 eV and Γ. They were interpolated to 4×4×4 wavevectors, with the long-ranged forces of the Born charges. A mode's diffusivity sums its couplings to the others by the heat flux, and we gave that sum's delta function a Gaussian's standard deviation of 1.2 meV, which is four spacings of the lower half of the modes. The modes have Bose–Einstein statistics, and the structure is frozen at every temperature. Anharmonicity, the long free paths of sound waves, any electrons' heat and a film's interfaces are left out.", "known_error": "It usually reads low, and it failed its check on films. For about 55 bulk oxide glasses at room temperature, it gave a median 0.8 of the measured value, and 0.65 to 1.1 for eight in ten. About a quarter of those were measured as diffusivities, which we multiplied by our own heat capacities. For 19 oxide and nitride films the median was 0.8 too, but that range was 0.5 to 1.6, and it predicted the changes between one laboratory's films no better than assuming none. In–Zn and In–Ga–Zn oxides read 0.45 to 0.75, and no oxide of Hf or Zr could be checked. Other temperatures are nearly unchecked, and the cold values can be much lower still, as Si₃N₄'s was at 100 K.", "at_300_k_w_per_m_k": 0.768, "along_x_y_and_z_at_300_k_w_per_m_k": [0.697, 0.811, 0.797], "by_temperature_w_per_m_k": {"100 K": 0.377, "150 K": 0.516, "200 K": 0.625, "250 K": 0.707, "300 K": 0.768, "400 K": 0.847, "500 K": 0.892, "600 K": 0.919}}, "dielectric_response": {"method": "Perturbation theory in r²SCAN+rVV10 by our DFT code, on a shifted 2×2×2 mesh, with the ions' part from the harmonic modes at Γ. One soft mode can dominate that part in a cell.", "known_error": "These weren't themselves checked against measurements. In 356 oxide cells both constants were a median 2% above those of a method in VASP, whose static constant erred by about 25% against measured oxides. That one was 1.6 to 1.8 times too high for five of nine films with much La or Zr, and only 0.4 to 0.6 of the four highest measured constants, those of Nb₂O₅, SrTa₂O₆, LaLuO₃ and a bismuth borate.", "electronic_dielectric_constant": 5.5, "static_dielectric_constant": 21.9, "mean_born_charges_e": {"Hf": 4.83, "N": -3.09, "O": -2.59, "Si": 3.46, "Zr": 4.65}}, "notes_on_the_results": {"remarks": ["1 of the 6 melts showed Bragg peaks at first, and ended amorphous only when cooled again, faster."]}, "run_times": ["r²SCAN+rVV10 relaxation, perturbation theory with a field and Allen–Feldman sums in our DFT code (104 atoms): 953 s on 16 vCPUs (AMD EPYC)."]}